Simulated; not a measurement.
{"formula": "BaIn2O4", "space_group": "P2_1/c", "property": "point defect", "of": {"defect": "In on Ba's site", "site": ["Ba", "4e", 0.2461, 0.7436, 0.3092]}, "method": {"name": "HSE06 supercell at one k-point, with the atoms relaxed from where r²SCAN left them after a search in PBEsol, and corrected for its size, with r²SCAN's changes of energy in a larger supercell of 224 atoms", "program": "VASP 6.6.1, with our DFT code for the band gap and the permittivities, and pydefect 0.10.1 for the correction", "known_error": "This sort of defect wasn't checked systematically, but donors' levels deeper than 0.1 eV were 0.3 eV from measured ones on average, and anion vacancies' 0.5 eV; those tests had no larger supercell and no relaxation in the hybrid."}, "notes": ["Only the nearest neighbours are listed, so longer bonds may be left out. An element's sites are numbered in the order in which the structure lists them.", "The remaining notes are on the crystal's structure and ground state.", "The gap of an oxide of Zn, Cd, In or tetravalent Sn in r²SCAN is often half the real one."], "caution": "Some of these results are doubtful; see the notes after them.", "structure": {"cell": {"a": 10.424, "b": 5.847, "c": 14.478, "beta": 110.06}, "sites": [["Ba", "4e", 0.0799, 0.2438, 0.4384], ["Ba", "4e", 0.2461, 0.7436, 0.3092], ["In", "4e", 0.0821, 0.2433, 0.1864], ["In", "4e", 0.2729, 0.7496, 0.5701], ["In", "4e", 0.3784, 0.2457, 0.6929], ["In", "4e", 0.4445, 0.2462, 0.4462], ["O", "4e", 0.0089, 0.0175, 0.2677], ["O", "4e", 0.0914, 0.6948, 0.4463], ["O", "4e", 0.1881, 0.0419, 0.6149], ["O", "4e", 0.2155, 0.5069, 0.6543], ["O", "4e", 0.2833, 0.2025, 0.8168], ["O", "4e", 0.367, 0.5755, 0.9803], ["O", "4e", 0.419, 0.0523, 0.065], ["O", "4e", 0.4614, 0.5958, 0.1917]], "relaxed_in": "r²SCAN", "starting_structure": "a calculated one from the Materials Project"}, "values": {"host_band_gap_eV": 2.78, "stable_charges": [1, 0], "transition_levels": [{"charges": "+1/0", "above_valence_band_eV": 2.78, "below_conduction_band_eV": 0.0, "kind": "shallow donor"}]}, "ground_state": {"method": "r²SCAN", "program": "our DFT code", "energy_above_hull_meV_per_atom": 20, "magnetic_order": "none"}, "notes_on_the_results": {"notes": ["Charges from +1 to −1 were calculated, in a supercell of 112 atoms whose images lie 11.7 Å apart. There, at one mean-value k-point, away from Γ, VASP relaxed 32 defect structures with PBEsol, and then, with r²SCAN, the best at each charge that the defect held. A relaxation stops, often at its first step in the second functional, once it is predicted to gain under 4 meV more in the first or 8 meV in the second, and that gain is counted. One that runs out of steps may have up to 50 meV left. The size correction (after Kumagai and Oba) uses a static permittivity of 16 to 33 by axis. Each of two sites of Ba had its own search through the charges. The numbers here are for the site Ba2, on which the defect costs least in r²SCAN, to within 0.05 eV, at a charge of +1.", "VASP then relaxed the perfect cell and two of the defect's structures in HSE06, on the same lattice. The perfect cell's atoms moved by up to 0.03 Å, which gained 0.05 eV, and the defect's structures were given the same moves beforehand. The valence-band top is the perfect cell's highest level, moved by r²SCAN's step from its k-point to the true top. The gap of 2.78 eV is HSE06's by our DFT code on r²SCAN's structure, plus the 0.07 eV by which relaxing widened it at the cell's k-point.", "With r²SCAN, VASP also relaxed the states that are stable or nearly so in a larger supercell, of 224 atoms whose images lie 14.7 Å apart, and corrected them likewise. That changed their energies by −0.05 eV at +1. HSE06 wasn't run in that cell, and its energies at those charges are given the same changes.", "As the Fermi level rises through the gap, the defect's charge goes from +1 to 0. (+1/0) is shallow: no deeper state of its electron was found, and a hydrogen-like model with a calculated band mass of 0.29 free-electron masses binds it by under 0.01 eV. No negative state was found to be stable in the gap.", "Counting from the valence-band top, the study from r²SCAN's energies, in HSE06's gap of 2.71 eV on r²SCAN's structure, has (+1/0) shallow, under 0.01 eV from the conduction-band bottom by a hydrogen-like model.", "At a charge of +1, it has 6 O at 2.20 to 2.32 Å, where Ba had 6 O at 2.58 to 2.97 Å, and lies 0.5 Å off the site.", "In HSE06 some of the charge is in a band at a charge of 0, so that state is left out.", "The defect's own relaxation in HSE06 gained 0.06 eV at +1.", "At a charge of −1 the extra electrons spread widely from each of the search's usual starting structures that settled in PBEsol, whose conduction band lies too low. So four distorted starting structures were relaxed again at a k-point where that band lies 0.71 eV higher. None gave a settled structure with those electrons localised in the gap. A DX centre isn't ruled out.", "The levels on the other site are only for information, and are from r²SCAN's energies in the first supercell, counted from HSE06's valence-band top. On Ba1 it costs 0.66 eV more in mid-gap, and has (+1/0) shallow, under 0.01 eV from the conduction-band bottom by a hydrogen-like model.", "These further numbers aren't settled. A state at a charge of 0 isn't counted, since some of the charge is in a band. If it is counted, then by HSE06's own states, at +1 and 0, (+1/0) lies 0.42 eV inside the conduction band. The energy of so spread an electron depends on the cell. At its one k-point, the perfect crystal's lowest empty level lies 0.63 eV above the conduction-band bottom, and the electron gains up to 0.08 eV by exchange with itself.", "A shallow level's depth isn't the hybrid's own, since the model takes its mass and permittivity from the study in r²SCAN. HSE06 often makes so wide a gap too narrow, by a few tenths of an eV or, in the widest, by over 2 eV, so levels may lie further from one edge or both than is given, and one just inside the true gap may be missed.", "The remaining notes are on the crystal's structure and ground state.", "The crystal lies 20 meV per atom above another structure of this formula, one from OQMD in space group P2_1/m."]}, "run_times": {"this_property": ["Our DFT code, r²SCAN single point (56 atoms, 12 k-points): 59 s on 4 vCPUs (Intel Xeon Platinum 8124M).", "Our DFT code, HSE06 single point with band energies (56 atoms, 12 k-points, bands at 7 k-points): 13 min on 32 vCPUs (Intel Xeon).", "Our DFT code, r²SCAN single point with band energies (56 atoms, 30 k-points, bands at 4 k-points): 38 s on 4 vCPUs (Intel Xeon 6975P-C).", "Our DFT code, r²SCAN DFPT Γ-point phonons, permittivity and Born charges with their ground state (56 atoms, 18 k-points, further k-points of its own for the field's response): 10 min on 16 vCPUs (AMD EPYC).", "pydefect, finite-size charge corrections, 35 runs: 2 to 4 s each on 4 vCPUs, summing to 84 s.", "Its runs, timed or not, include those on the perfect crystal, and the semilocal search for the defect's structures."]}}